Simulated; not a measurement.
{"formula": "SrO", "space_group": "Pm-3m", "property": "Seebeck coefficient against doping and temperature", "of": {"carriers": "holes"}, "method": {"name": "Boltzmann equation at a constant relaxation time, on r²SCAN's bands with spin–orbit coupling", "program": "The DFT code and BoltzTraP2 26.3.1", "known_error": "In our only tests with gaps over 1 eV in r²SCAN, on three oxides and TiCoSb, whose gaps reach 2.2 eV, it fell short of all 14 measured coefficients, typically by a third."}, "notes": ["BoltzTraP2 interpolated the bands from 218 k-points that symmetry leaves distinct, and misses further points near the edges by about 1 meV.", "Each mass is that of one parabolic band with as many holes and the same conductivity or Seebeck coefficient.", "While one sign of carrier conducts, the coefficient depends on how the relaxation time changes with energy, and not on its length. The second set of values has scattering in proportion to the density of states, which in doped crystals missed measurements by more, nearly always falling short, and sometimes had the wrong sign.", "Doping only moves the Fermi level in the static crystal's bands, which is crude at 10²¹ per cm³. Phonon drag and polarons are left out, and whether the crystal can be so doped or so heated isn't calculated.", "The remaining notes are on the crystal's structure and ground state.", "The gap in r²SCAN is typically 20 to 30% too narrow, by our tests."], "caution": "Some of these results are doubtful; see the notes after them.", "values": {"net_doping_per_cm3": [1e+18, 1e+19, 1e+20, 1e+21], "seebeck_coefficient_microvolt_per_K": {"300 K": [660, 463, 272, 118], "600 K": [781, 583, 387, 206], "900 K": [855, 657, 460, 270]}, "seebeck_coefficient_with_scattering_by_density_of_states_microvolt_per_K": {"300 K": [575, 378, 192, 58], "600 K": [689, 491, 296, 121], "900 K": [760, 562, 365, 178]}, "conductivity_over_relaxation_time_1e18_per_ohm_m_s": {"300 K": [0.027, 0.27, 2.7, 23], "600 K": [0.022, 0.22, 2.1, 20], "900 K": [0.017, 0.17, 1.7, 17]}, "fermi_level_below_the_valence_band_top_eV": {"300 K": [-0.13, -0.07, -0.01, 0.08], "600 K": [-0.33, -0.21, -0.09, 0.05], "900 K": [-0.56, -0.39, -0.21, -0.02]}, "conductivity_mass_in_electron_masses": {"300 K": [1.0, 1.0, 1.1, 1.2], "600 K": [1.3, 1.3, 1.3, 1.4], "900 K": [1.6, 1.6, 1.6, 1.7]}, "seebeck_mass_in_electron_masses": {"300 K": [3.6, 3.7, 3.8, 4.4], "600 K": [4.6, 4.6, 4.7, 5.1], "900 K": [5.5, 5.5, 5.5, 5.8]}, "highest_power_factor_over_relaxation_time_1e10_W_per_m_K2_s": {"300 K": 32, "600 K": 84, "900 K": 120}, "doping_at_that_power_factor_per_cm3": {"300 K": 1e+21, "600 K": 1e+21, "900 K": 1e+21}, "seebeck_coefficient_at_that_power_factor_microvolt_per_K": {"300 K": 118, "600 K": 206, "900 K": 270}, "gap_of_these_bands_eV": 3.31}, "structure": {"cell": {"a": 3.103}, "sites": [["Sr", "1a", 0, 0, 0], ["O", "1b", 0.5, 0.5, 0.5]], "relaxed_in": "r²SCAN", "starting_structure": "a calculated one from the Open Quantum Materials Database"}, "ground_state": {"method": "r²SCAN", "program": "dft", "energy_above_hull_meV_per_atom": 381, "magnetic_order": "none"}, "notes_on_the_results": {"notes": ["The bands have a gap of 3.31 eV, against a gap of 3.31 eV without spin–orbit coupling.", "Within 0.3 eV of their top, the valence bands have maxima at M (3 valleys), at Γ (one valley, shared by 2 bands, 0.02 eV lower) and at Γ (one valley, 0.10 eV lower). Valleys with a barrier of under 15 meV between them count as one.", "The highest power factor is sought among the dopings of 10¹⁷ to 10²¹ per cm³ that give the coefficient the carriers' own sign, and leave the Fermi level within 0.5 eV of the gap. At 300, 600 and 900 K it is still rising at one of those limits.", "The remaining notes are on the crystal's structure and ground state.", "The crystal lies 381 meV per atom above another structure of this formula, a measured one (COD 7200689) in space group Fm-3m."]}, "run_times": {"this_property": ["r²SCAN+SOC single point with band energies, 3 runs (2 atoms, 500 k-points): from 6 s (bands at 60 k-points) to 7 s (bands at 111 k-points) on 4 vCPUs (AMD EPYC), summing to 19 s.", "BoltzTraP2, band interpolation and Boltzmann transport (2 atoms, 5 bands, 218 irreducible k-points): 7 s on 4 vCPUs (AMD EPYC).", "BoltzTraP2, band interpolation and search for valleys (2 atoms, 5 bands, 218 irreducible k-points): 6 s on 4 vCPUs (AMD EPYC).", "Together these used 2.1 vCPU-minutes."]}}